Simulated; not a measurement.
{"formula": "Ca2Zn15Al2", "space_group": "R-3m", "property": "optical response and colour of a metal", "method": {"name": "r²SCAN", "program": "dft", "known_error": "In our tests on 21 metals, its reflectance near 633 nm missed the measured one by 4 percentage points in the median, but by 19 to 28 in copper, TiN and AuAl₂, and in an earlier test by 38 in VN."}, "notes": ["The spectrum is that of independent particles, without local fields or spin–orbit coupling. The free electrons' damping isn't calculated, but taken as 0.1 eV. The transitions between bands are smeared by 0.1 eV, and their lifetimes, which would smooth peaks and dips, are left out.", "A reflectance is a flat surface's at normal incidence, and the colour is that of its mirror reflection in daylight. They and ε are means over polarisations. The film is free-standing and has that mean ε, and the sunlight is AM1.5G. The sphere is far smaller than the wavelength, and a value for a range is a mean over photon energy. The dip is the lowest clear local minimum from 390 to 750 nm, and its place is only rough.", "The lowest plasmon is taken as the first energy at which ε₁ rises through zero with an ε₂ under 2, or under 5 if that zero is sharp. The strongest peak of energy loss can lie far higher. Over 8 eV ε₁ often grazes zero, so the plasmon can be many eV wide, and another zero could have counted. Its energy hasn't been tested against measurement."], "values": {"unscreened_plasma_energy_of_free_electrons_eV": 4.6, "polarisation_of_plasmon_and_onset": "none, as they are those of the mean ε", "lowest_plasmon_eV": 12.11, "interband_onset_eV": null, "reflectance_percent": {"450 nm": 74, "550 nm": 72, "633 nm": 68, "650 nm": 67}, "permittivity_at_633_nm": {"ε1": -7.4, "ε2": 42}, "dip_in_reflectance": {"wavelength_nm": 690, "reflectance_percent": 66}, "interband_ε2": {"0.5 eV": 127, "0.75 eV": 75, "1 eV": 49, "1.25 eV": 44, "1.5 eV": 41, "2 eV": 41, "3 eV": 15, "5 eV": 3.5}, "plasmonic_quality_−ε1/ε2_at_633_nm": 0.18, "colour_CIELAB": {"L*": 88, "a*": -2, "b*": -2, "C*": 3}, "sunlight_absorbed_by_an_opaque_piece_percent": 29, "daylight_through_a_10_nm_film_percent": 9, "width_of_hyperbolic_range_eV": 0.0, "absorption_of_a_small_sphere_in_water_um2_per_um3": {"400 to 700 nm": 7.6, "700 to 1350 nm": 3.3}, "mean_interband_ε2_from_800_to_2500_nm": 61}, "structure": {"cell": {"a": 8.963, "c": 13.074}, "sites": [["Ca", "6c", 0, 0, 0.3393], ["Zn", "9d", 0.5, 0, 0.5], ["Zn", "18f", 0.2979, 0, 0], ["Zn", "18h", 0.1633, 0.8367, 0.4878], ["Al", "6c", 0, 0, 0.0995]], "relaxed_in": "r²SCAN", "starting_structure": "a calculated one from the Alexandria database"}, "ground_state": {"method": "r²SCAN", "program": "dft", "energy_above_hull_meV_per_atom": 18, "magnetic_order": "none"}, "notes_on_the_results": {"notes": ["The free electrons' plasma energy is 4.60 eV (4.6 across c and 4.7 along c). With the transitions between bands, the lowest plasmon lies at 12.11 eV, where the mean ε₁ rises through zero and ε₂, with the free electrons' part, is 0.59.", "The mean ε₂ of the transitions between bands is already over 1 at 0.3 eV, the lowest energy that is looked at, so no onset is given. A clear window, in which it stays under 1 just above the plasmon, is looked for only where the plasmon lies under 5 eV.", "The absorption of a small sphere of it in water has no strong, clear peak between 0.5 and 5 eV, but rises to 88 μm² per μm³ by 5 eV. The sphere's plasmon needs ε₁ near −3.5 and a small ε₂.", "From 1.33 eV to 1.54 eV, ε₁ is negative for one polarisation and positive for another. But to count as hyperbolic it has to be larger in size than ε₂ in both, and no such range is 0.05 eV wide. Within that stretch it comes nearest at 1.41 eV, where ε is −11 + 44i across c and 3.7 + 37i along c."]}, "run_times": {"this_property": ["r²SCAN single point with independent-particle optics (19 atoms, 200 k-points, 205 bands, k·p interpolation between the k-points): 3.6 min on 4 vCPUs (AMD EPYC)."]}}